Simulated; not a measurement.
{"formula": "CaRhIrGa2", "space_group": "P4/nmm", "property": "relaxed structure and formation energy", "method": {"name": "r²SCAN", "program": "our DFT code", "known_error": "On alloys and other crystals with few anions or none in our tests, it missed measured formation enthalpies by 0.05 eV per atom and volumes by 1.5% on average. Its competing phases and elements may have used any of our builds. Put on one zero, their energies agreed within 0.13 meV per atom in nine of ten, but about one magnetic run in fifty ended in another state."}, "notes": ["A learned potential took the relaxation's first steps, and DFT finished it. No distortion of lower symmetry was looked for, except any that an order of spins or orbitals brings, so the crystal may be unstable against one.", "The values with spin–orbit coupling rest on a further run, with no atom moved. All the others leave it out. In our tests on six compounds, our DFT code and VASP differed by 0.01 eV per atom on average in the coupling's effect on the formation energy.", "The hull is built from a list of measured and predicted phases of these elements, in the same method. Most of those were relaxed by a learned potential and then loosely by DFT, which in a few left the potential's cell as it was.", "In our tests the cohesive energies of 22 transition metals missed by 0.4 eV per atom on average, and a compound carries its elements' errors in proportion.", "The states at the Fermi level are averaged over about 0.1 eV.", "A label such as Ga1 counts that element's sites, in the structure's order.", "The formation energy is relative to fcc Ca, fcc Rh, fcc Ir and α-Ga."], "values": {"formation_energy_eV_per_atom": -0.723, "energy_above_hull_meV_per_atom": 0, "cohesive_energy_eV_per_atom": 4.79, "band_gap_eV": 0.0, "states_at_fermi_level_per_eV_per_atom": 0.35, "unenhanced_sommerfeld_coefficient_mJ_per_K2_per_mol_of_atoms": 0.82, "density_g_per_cm3": 8.7, "volume_Å3_per_atom": 18.12, "magnetic_order": "none", "formation_energy_with_spin_orbit_eV_per_atom": -0.708, "band_gap_with_spin_orbit_eV": 0.0, "states_at_fermi_level_with_spin_orbit_per_eV_per_atom": 0.35, "dimensions_of_bonding": 3, "is_polar": false, "nearest_neighbours_Å": {"Ir–Ga": 2.46, "Rh–Ga": 2.46, "Ca–Rh": 3.21}, "neighbours": {"Ca": "4 Rh at 3.21 Å, 8 Ga (4 at 3.23 and 4 at 3.36 Å) and 4 Ir at 3.28 Å", "Rh": "4 Ga at 2.46 Å, 4 Rh at 3.01 Å and 4 Ca at 3.21 Å [distorted cuboctahedron]", "Ir": "5 Ga (1 at 2.46 and 4 at 2.50 Å) and 4 Ca at 3.28 Å", "Ga1": "4 Ir at 2.50 Å, 4 Ga at 3.01 Å and 4 Ca at 3.36 Å", "Ga2": "4 Rh at 2.46 Å, 1 Ir at 2.46 Å and 4 Ca at 3.23 Å"}, "shortest_distances_of_other_pairs_Å": {"Ir–Ir": 3.98}, "lowest_mixture_of_other_formulas": [{"formula": "Ca2RhIr3Ga4", "space_group": "P-4m2", "share_of_atoms": 0.667, "formation_energy_eV_per_atom": -0.694, "structure_is_from": "Alexandria"}, {"formula": "CaRh2Ga2", "space_group": "I4/mmm", "share_of_atoms": 0.333, "formation_energy_eV_per_atom": -0.777, "structure_is_from": "OQMD"}], "energy_above_that_mixture_meV_per_atom": -2}, "structure": {"origin_choice": 2, "cell": {"a": 4.261, "c": 9.978}, "sites": [["Ca", "2c", 0.25, 0.25, 0.24], ["Rh", "2a", 0.75, 0.25, 0], ["Ir", "2c", 0.25, 0.25, 0.6302], ["Ga", "2b", 0.75, 0.25, 0.5], ["Ga", "2c", 0.25, 0.25, 0.8771]], "relaxed_in": "r²SCAN", "before_relaxation": {"source": "a calculated one from the Open Quantum Materials Database", "space_group": "P4/nmm", "origin_choice": 2, "cell": {"a": 4.281, "c": 10.139}, "sites": [["Ca", "2c", 0.25, 0.25, 0.2389], ["Rh", "2a", 0.75, 0.25, 0], ["Ir", "2c", 0.25, 0.25, 0.6312], ["Ga", "2b", 0.75, 0.25, 0.5], ["Ga", "2c", 0.25, 0.25, 0.8758]]}}, "notes_on_the_results": {"notes": ["Another structure of this formula, one from Alexandria in space group I-4m2, is level with the crystal, and has nearly the same volume.", "No lower state came from starting with parallel or opposed spins."]}, "run_times": {"relaxation_and_ground_state": ["The learned potential PET-MAD, first guess at the structure, which DFT may not use (10 atoms): 14 s on 4 vCPUs (AMD EPYC).", "Our DFT code, r²SCAN single point, 8 runs (10 atoms): from 8 s (192 k-points, light settings) to 19 s (192 k-points, spin-polarised, light settings) on 4 vCPUs (AMD EPYC), summing to 1.8 min.", "Our DFT code, r²SCAN single point, 4 runs (20 atoms, spin-polarised, light settings): from 13 s (98 k-points) to 23 s (96 k-points) on 16 vCPUs (AMD EPYC), summing to 67 s.", "Our DFT code, r²SCAN relaxation (10 atoms, 200 k-points, 7 steps): 20 s on 4 vCPUs (AMD EPYC).", "Our DFT code, r²SCAN single point with band energies (10 atoms, 256 k-points, bands at 126 k-points): 11 s on 16 vCPUs (AMD EPYC).", "Our DFT code, r²SCAN single point with density of states (10 atoms, 147 k-points, 1,176-point k-mesh for the density of states): 16 s on 4 vCPUs (AMD EPYC).", "Our DFT code, r²SCAN+SOC single point with density of states (10 atoms, 147 k-points, 1,176-point k-mesh for the density of states): 31 s on 16 vCPUs (AMD EPYC).", "Together these used 39 vCPU-minutes."]}}